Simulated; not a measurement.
{"formula": "Zn3BeO4", "space_group": "I-42m", "property": "orbital make-up of the electronic states", "method": {"name": "r²SCAN, with Löwdin's projections of the states", "program": "our DFT code", "known_error": "In our tests on 61 crystals, our DFT code and VASP agreed within 0.05 eV on a centre and 1 point on a share nine times in ten, but another choice of orbitals often changes a share by 10 to 60% of itself, and typically moves a centre by 0.1 eV, or by 0.3 for an early metal's d and 0.7 for a metal's p."}, "notes": ["Our DFT code projects the states on free atoms' orbitals, made orthogonal by Löwdin's method, and our own script averages over energy, so counts and shares are approximate.", "A shell's centre is the mean energy of the middle 80% of its filled states, over all its element's atoms, and its marks are the means around their 10% and 90% points. Its count includes its share of the bonds, so a formally empty shell has one too.", "What a shell has below the lowest energy that is counted, as in the 2s bands of N, O and F, is left out, so its count can be short.", "In our tests against measurement (in arXiv:1505.05245 and arXiv:2007.11150), r²SCAN put the d states of Zn and Cd 1.6 to 3.2 eV too high.", "Energies are from the valence-band top, and states are counted down to −12 eV, or −17 for Zn 3d. A shell may have gaps between its marks, so its centre is a mean and needn't be a level. Weight in a distant band can pull a mark far out, and the centre too.", "The shares of the highest filled and the lowest empty state are means over any states that are degenerate with them. Those within 0.3 eV can differ, since a flatter band nearby can outweigh that state.", "The remaining notes are on the crystal's structure and ground state.", "The gap of an oxide of Zn, Cd, In or tetravalent Sn in r²SCAN is often half the real one."], "caution": "Some of these results are doubtful; see the notes after them.", "values": {"filled_shells": {"Zn 3d": {"electrons_per_atom": 9.9, "centre_eV": -4.53, "lower_mark_eV": -5.7, "upper_mark_eV": -2.1}, "O 2p": {"electrons_per_atom": 5.3, "centre_eV": -2.96, "lower_mark_eV": -5.8, "upper_mark_eV": -0.6}}, "shares_within_0.3_eV_of_the_valence_band_top_percent": {"O 2p": 77, "Zn 3d": 21, "the rest": 2}, "shares_within_0.3_eV_of_the_conduction_band_bottom_percent": {"O 2p": 11, "the rest": 89}, "shares_of_the_highest_filled_state_percent": {"O 2p": 79, "Zn 3d": 20, "the rest": 1}, "shares_of_the_lowest_empty_state_percent": {"O 2p": 6, "the rest": 94}}, "structure": {"cell": {"a": 4.375, "c": 8.617}, "sites": [["Zn", "2a", 0, 0, 0], ["Zn", "4d", 0, 0.5, 0.25], ["Be", "2b", 0, 0, 0.5], ["O", "8i", 0.2196, 0.2196, 0.3884]], "relaxed_in": "r²SCAN", "starting_structure": "a calculated one from the Materials Project"}, "ground_state": {"method": "r²SCAN", "program": "our DFT code", "energy_above_hull_meV_per_atom": 39, "magnetic_order": "none"}, "notes_on_the_results": {"notes": ["The rest of the states lies in shells that aren't named, such as most elements' outer s, or in no orbital, as between the atoms. At the conduction-band bottom it is so large that the named shells are a poor description. Most metals' empty p shells aren't projected on, so their neighbours' counts and shares take in part of that weight.", "The remaining notes are on the crystal's structure and ground state.", "Another structure of this formula, one from Alexandria in space group Pmn2_1, lies 16 meV per atom below the crystal."]}, "run_times": {"this_property": ["Our DFT code, r²SCAN single point with density of states (8 atoms, 7×7×7 k-mesh, 14×14×14 k-mesh for the density of states): 22 s on 4 vCPUs (AMD EPYC)."]}}